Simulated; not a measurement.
{"material": "amorphous SiO₂/largely crystalline HfO₂ with an oxide layer of 75% Pr and 25% Zr", "family": "dipole layers between amorphous silica and largely crystalline hafnia", "design": {"dopant": "Zr", "codopant": "Pr", "share": 75}, "added_cations_1e14_per_cm2": {"Pr": 5.44, "Zr": 1.81}, "method": "Learned potentials made this structure. NEP89 quenched the two films, and PET-MAD relaxed them, and then, with every mass set to 25 u, melted the middle of the stack at 5000 K, held it at 3200 K for 4.5 ps, cooled it to 1400 K in 9 ps and then to 100 K, and relaxed it. r²SCAN in our DFT code at 500 eV (PAW, Γ point, dipole correction) then relaxed it for up to 12 steps, towards 0.12 eV/Å. Atoms tagged 0 stayed where the potentials put them, and those tagged 2 moved as one body. The undoped stacks' and crystalline oxides' values were calculated beforehand in our DFT code, with the same PAW files. A threshold shift is the vacuum step of a blank, which is the same stack with a layer of HfO₂, less this stack's. The learned potential is poor for open 4f shells, so it melted La in place of Pr, and only the DFT relaxation tells the two apart. There Pr is trivalent, with its 4f electrons held in the core, so their levels are left out of the gap.", "check_against_measurements": "This method missed its check: for six elements, differences between mean shifts were 0.32 V off, where 0.25 was allowed and predicting no change gives 0.44. That supports a large change's direction, and not its size. The other quantities are unchecked. No measured shift was compared for Pr. No measured shift was compared for Zr.", "limits": "There is no silicon channel, gate metal or fixed charge, and the layer was put at the interface by hand. The potentials have no explicit long-range electrostatics. PET-MAD's energies favour large dipoles more than r²SCAN's do, so it probably exaggerates differences between layers. The slab's free faces can set its gap. The melt's height is fixed by an assumed volume for each oxide, which the added thickness mostly repeats.", "note": "This is one small glass. Its step scatters from glass to glass by 0.6 to 1.2 V, depending on the layer, so only the mean of many is a prediction. A state's shares are as our DFT code divides it among the atoms, and another division would give other shares.", "caution": "Some of these results are doubtful; see the notes after them.", "zero_of_the_shifts": "The blank only adds HfO₂ to HfO₂, which should shift nothing, yet its vacuum step lies 0.26 ± 0.05 V from that of the stack with no layer, for an unknown cause. So the zero of these shifts is unsure by about that much, and those from the blank were mostly more negative than the measured ones.", "threshold_shift_of_all_cells_V": {"mean": -0.411, "standard_error": 0.062, "cells": 128, "mean_from_the_stack_with_no_layer": -0.146}, "r2SCAN": {"vacuum_step_hafnia_less_silica_eV": -1.431, "slab_gap_eV": 4.373, "highest_filled_state_shares": {"O": 0.94, "Si": 0.02, "Hf": 0.0, "Pr": 0.04, "Zr": 0.0}, "lowest_empty_state_shares": {"O": 0.39, "Si": 0.0, "Hf": 0.61, "Pr": 0.0, "Zr": 0.0}, "threshold_shift_V": -0.161, "largest_force_left_eV_per_angstrom": 0.202, "dopants": {"Pr": {"effective_coordination_number": 4.66, "oxygen_bond_angstrom": 2.38, "share_of_its_oxygens_on_Si": 0.58, "share_of_its_oxygens_on_Hf": 0.42}, "Zr": {"effective_coordination_number": 5.58, "oxygen_bond_angstrom": 2.091, "share_of_its_oxygens_on_Si": 0.3, "share_of_its_oxygens_on_Hf": 0.6}}, "Si_O_Si_bridges": 40, "oxygens_on_one_Si": 16, "O_O_bonds": 0}, "structure_from_the_learned_potentials": {"cell_angstrom": [10.5, 10.5, 29.0], "elements": "O O O Si O Si O Si O O O Si Si O Si O Si O O Si O O O Si Si O O O Si Si O Si O Si O Si O Si O Si O O Si O Si O O O O Si O O O O O O O O O O Si O Si O Si O O O O O Si O O O O O Hf O Hf Hf Hf Hf O O O O Hf O O Hf O O Hf O O Hf O O Hf O O O Hf O O O O Hf O Hf Hf O O O Hf O Hf O Hf O Hf O O Hf O O O O O O O O O O Hf Hf O Hf O Hf O O Hf O O Pr Zr O Pr Zr O Pr O O O Pr O O O O Pr O Pr O O", "tags": "000101100101110000010110110111000110101010011011010010101100001101010001111121112211212122222212221121112121221222111212111222212112112122122112111111111111111111111", "positions_angstrom": [[5.747, 2.725, 7.436], [1.735, 3.892, 5.467], [0.318, 4.396, 7.614], [6.315, 3.023, 8.913], [6.294, 5.914, 7.296], [4.873, 4.438, 11.135], [1.018, 6.415, 11.83], [0.259, 4.372, 5.986], [9.318, 0.576, 5.206], [4.477, 4.01, 14.194], [5.131, 6.697, 5.2], [10.259, 7.03, 10.96], [0.628, 4.962, 9.099], [1.062, 3.808, 10.099], [8.843, 1.992, 5.866], [10.344, 5.91, 5.583], [7.461, 5.685, 8.398], [9.013, 8.357, 5.846], [1.593, 8.544, 7.57], [5.933, 7.232, 10.545], [6.5, 4.325, 5.245], [5.415, 8.584, 9.772], [7.269, 8.999, 14.267], [5.953, 2.95, 5.847], [1.585, 7.817, 8.993], [6.448, 7.803, 11.948], [3.918, 0.04, 8.432], [9.887, 5.706, 9.999], [8.54, 5.526, 14.722], [4.171, 8.93, 8.797], [9.634, 3.344, 5.376], [9.035, 6.769, 6.048], [1.346, 0.962, 8.238], [3.219, 3.361, 13.374], [5.057, 3.682, 9.702], [6.416, 5.857, 5.667], [0.347, 8.198, 9.949], [2.049, 9.017, 6.087], [7.014, 1.767, 9.656], [10.226, 0.905, 8.269], [7.112, 6.532, 9.718], [4.352, 7.884, 7.539], [3.193, 3.701, 6.195], [1.676, 6.214, 8.844], [4.576, 4.502, 15.75], [0.735, 9.336, 5.23], [2.911, 8.427, 9.749], [6.136, 4.038, 12.027], [9.304, 1.963, 7.435], [6.399, 7.842, 13.539], [8.743, 6.346, 7.62], [9.842, 10.011, 7.542], [7.044, 5.105, 18.865], [4.4, 3.028, 5.282], [9.169, 7.64, 11.903], [3.531, 5.275, 6.676], [4.777, 6.095, 10.874], [3.097, 1.789, 13.58], [7.236, 1.981, 5.531], [2.794, 10.474, 6.194], [9.833, 9.723, 5.942], [7.792, 6.409, 5.092], [8.33, 1.525, 10.626], [8.69, 2.878, 11.465], [3.943, 6.858, 6.302], [9.634, 0.976, 9.788], [7.516, 4.09, 8.715], [1.786, 4.043, 13.862], [2.828, 7.73, 5.489], [3.059, 2.506, 7.318], [2.815, 0.906, 7.547], [7.867, 0.545, 11.827], [9.325, 8.088, 20.222], [4.175, 10.19, 18.402], [2.244, 0.238, 19.894], [1.312, 9.405, 13.346], [0.561, 5.619, 23.478], [9.435, 0.233, 19.904], [7.749, 6.638, 19.819], [0.581, 1.463, 19.719], [2.312, 8.284, 22.373], [7.559, 5.62, 23.478], [0.747, 2.743, 18.156], [3.969, 2.474, 18.261], [7.561, 6.872, 21.894], [0.839, 5.204, 17.291], [9.31, 8.283, 22.376], [9.185, 9.007, 16.295], [7.558, 4.148, 22.09], [5.807, 3.032, 22.38], [0.559, 9.398, 22.09], [9.308, 4.472, 23.905], [7.561, 0.367, 23.484], [7.558, 1.621, 21.902], [4.834, 7.966, 13.97], [0.56, 0.366, 23.484], [5.814, 9.72, 23.905], [2.31, 4.47, 23.907], [4.06, 1.227, 19.833], [0.59, 0.076, 17.943], [7.562, 9.401, 22.086], [8.391, 5.903, 16.299], [7.656, 7.877, 16.135], [4.333, 4.998, 18.823], [5.805, 1.664, 23.856], [9.318, 2.737, 20.211], [2.308, 6.912, 23.845], [0.558, 6.796, 19.797], [5.81, 6.915, 23.847], [4.059, 5.62, 23.476], [4.037, 7.861, 15.984], [4.056, 4.146, 22.087], [9.308, 9.718, 23.908], [9.311, 1.662, 23.856], [9.457, 9.359, 18.351], [9.488, 5.579, 19.672], [5.779, 3.604, 18.402], [2.307, 1.66, 23.858], [2.258, 9.346, 18.321], [5.807, 4.474, 23.902], [5.941, 9.268, 18.631], [2.091, 5.5, 19.758], [5.736, 3.588, 16.373], [2.308, 3.029, 22.382], [0.559, 6.871, 21.892], [4.06, 6.872, 21.892], [2.312, 9.718, 23.903], [7.718, 7.829, 18.204], [9.312, 6.913, 23.85], [2.323, 2.78, 20.249], [7.586, 10.34, 18.276], [0.56, 1.62, 21.9], [2.328, 8.057, 20.225], [7.316, 6.578, 14.202], [9.308, 3.032, 22.381], [3.853, 6.657, 19.761], [4.057, 1.621, 21.9], [5.812, 8.284, 22.373], [7.488, 2.483, 18.186], [4.062, 0.367, 23.483], [4.064, 9.4, 22.089], [5.767, 7.727, 20.071], [7.665, 1.315, 19.803], [0.56, 4.146, 22.09], [5.893, 0.173, 20.136], [2.607, 7.883, 12.649], [2.406, 3.929, 18.42], [8.322, 4.026, 14.237], [1.517, 0.635, 14.96], [1.371, 5.41, 15.41], [3.036, 4.271, 16.33], [9.335, 9.678, 13.124], [5.791, 2.704, 20.255], [3.636, 7.626, 18.017], [10.109, 5.813, 14.357], [7.049, 2.525, 13.28], [3.484, 3.951, 11.853], [0.591, 8.019, 18.243], [2.675, 9.382, 16.272], [10.071, 1.083, 14.103], [9.208, 4.04, 17.992], [5.823, 8.685, 16.601], [0.071, 4.072, 12.098], [4.933, 6.049, 15.963], [2.464, 6.931, 14.902]]}, "structure_after_r2SCAN": {"cell_angstrom": [10.5, 10.5, 29.0], "elements": "O O O Si O Si O Si O O O Si Si O Si O Si O O Si O O O Si Si O O O Si Si O Si O Si O Si O Si O Si O O Si O Si O O O O Si O O O O O O O O O O Si O Si O Si O O O O O Si O O O O O Hf O Hf Hf Hf Hf O O O O Hf O O Hf O O Hf O O Hf O O Hf O O O Hf O O O O Hf O Hf Hf O O O Hf O Hf O Hf O Hf O O Hf O O O O O O O O O O Hf Hf O Hf O Hf O O Hf O O Pr Zr O Pr Zr O Pr O O O Pr O O O O Pr O Pr O O", "tags": "000101100101110000010110110111000110101010011011010010101100001101010001111121112211212122222212221121112121221222111212111222212112112122122112111111111111111111111", "positions_angstrom": [[5.747, 2.725, 7.436], [1.735, 3.892, 5.467], [0.318, 4.396, 7.614], [6.289, 3.066, 8.911], [6.294, 5.914, 7.296], [4.932, 4.695, 10.964], [1.249, 6.421, 11.825], [0.259, 4.372, 5.986], [9.318, 0.576, 5.206], [4.716, 4.599, 13.974], [5.131, 6.697, 5.2], [10.438, 7.027, 11.048], [0.629, 4.936, 9.141], [1.045, 3.739, 10.095], [8.843, 1.992, 5.866], [10.344, 5.91, 5.583], [7.461, 5.685, 8.398], [9.013, 8.357, 5.846], [1.593, 8.544, 7.57], [6.062, 7.41, 10.437], [6.5, 4.325, 5.245], [5.514, 8.735, 9.672], [7.63, 9.114, 14.042], [5.953, 2.95, 5.847], [1.625, 7.779, 8.98], [6.747, 7.983, 11.746], [3.918, 0.04, 8.432], [9.961, 5.747, 10.081], [8.756, 5.548, 14.541], [4.199, 8.952, 8.762], [9.634, 3.344, 5.376], [9.035, 6.769, 6.048], [1.346, 0.962, 8.238], [3.594, 3.67, 13.24], [5.028, 3.864, 9.572], [6.416, 5.857, 5.667], [0.43, 8.19, 9.962], [2.049, 9.017, 6.087], [6.927, 1.813, 9.726], [10.226, 0.905, 8.269], [7.177, 6.58, 9.677], [4.352, 7.884, 7.539], [3.193, 3.701, 6.195], [1.708, 6.177, 8.834], [4.913, 4.868, 15.573], [0.735, 9.336, 5.23], [2.981, 8.386, 9.723], [6.218, 4.308, 11.799], [9.304, 1.963, 7.435], [6.744, 7.967, 13.331], [8.743, 6.346, 7.62], [9.842, 10.011, 7.542], [7.42, 5.334, 18.637], [4.4, 3.028, 5.282], [9.485, 7.798, 12.049], [3.531, 5.275, 6.676], [4.828, 6.364, 10.784], [4.041, 2.122, 13.358], [7.236, 1.981, 5.531], [2.794, 10.474, 6.194], [9.833, 9.723, 5.942], [7.792, 6.409, 5.092], [8.312, 1.589, 10.63], [8.656, 2.974, 11.384], [3.943, 6.858, 6.302], [9.59, 0.976, 9.779], [7.516, 4.09, 8.715], [2.103, 3.911, 13.882], [2.828, 7.73, 5.489], [3.059, 2.506, 7.318], [2.815, 0.906, 7.547], [7.95, 0.642, 11.901], [9.696, 8.346, 19.942], [4.541, 10.438, 18.142], [2.608, 0.489, 19.621], [1.74, 9.564, 13.03], [0.93, 5.86, 23.208], [9.782, 0.476, 19.64], [8.113, 6.889, 19.559], [0.936, 1.692, 19.453], [2.681, 8.525, 22.104], [7.929, 5.861, 23.208], [1.113, 2.994, 17.924], [4.336, 2.724, 18.012], [7.93, 7.113, 21.625], [1.152, 5.462, 17.093], [9.679, 8.524, 22.107], [9.517, 9.197, 15.992], [7.927, 4.389, 21.821], [6.176, 3.273, 22.11], [0.928, 9.639, 21.821], [9.678, 4.713, 23.636], [7.93, 0.608, 23.214], [7.927, 1.862, 21.633], [5.169, 8.107, 13.746], [0.929, 0.608, 23.215], [6.184, 9.961, 23.636], [2.679, 4.711, 23.638], [4.432, 1.467, 19.566], [0.927, 0.326, 17.704], [7.932, 9.642, 21.817], [8.699, 6.038, 16.097], [7.985, 8.035, 15.885], [4.714, 5.248, 18.606], [6.174, 1.905, 23.587], [9.67, 2.985, 19.943], [2.677, 7.153, 23.576], [0.933, 7.06, 19.513], [6.179, 7.156, 23.578], [4.428, 5.861, 23.206], [4.365, 8.124, 15.73], [4.426, 4.388, 21.818], [9.677, 9.96, 23.639], [9.68, 1.903, 23.587], [9.813, 9.604, 18.069], [9.855, 5.85, 19.441], [6.149, 3.851, 18.13], [2.676, 1.901, 23.589], [2.607, 9.627, 18.033], [6.176, 4.715, 23.632], [6.313, 9.522, 18.352], [2.465, 5.765, 19.514], [6.01, 3.82, 16.082], [2.677, 3.27, 22.113], [0.929, 7.112, 21.623], [4.429, 7.113, 21.623], [2.681, 9.959, 23.634], [8.071, 8.072, 17.942], [9.681, 7.154, 23.58], [2.697, 3.021, 20.0], [7.951, 10.595, 17.988], [0.929, 1.861, 21.631], [2.682, 8.321, 19.959], [7.605, 6.671, 13.994], [9.677, 3.273, 22.112], [4.215, 6.926, 19.488], [4.426, 1.862, 21.631], [6.182, 8.525, 22.104], [7.839, 2.722, 17.893], [4.431, 0.608, 23.214], [4.434, 9.641, 21.82], [6.128, 7.98, 19.799], [8.02, 1.563, 19.522], [0.929, 4.388, 21.821], [6.268, 0.411, 19.87], [2.936, 7.795, 12.4], [2.773, 4.178, 18.216], [8.391, 4.052, 14.12], [2.239, 0.842, 14.327], [1.672, 5.543, 15.223], [3.398, 4.598, 16.176], [9.697, 9.913, 12.981], [6.164, 2.947, 19.978], [3.94, 7.885, 17.744], [10.356, 5.627, 14.161], [6.891, 2.717, 13.135], [3.55, 4.282, 11.726], [0.958, 8.277, 17.952], [3.055, 9.705, 15.968], [10.814, 1.55, 13.34], [9.578, 4.284, 17.818], [6.168, 8.932, 16.344], [0.179, 3.725, 12.226], [5.366, 6.362, 15.882], [2.785, 7.071, 14.708]]}, "notes_on_the_results": {"known_limit": "Where our DFT code holds a lanthanide's 4f shell in the core, it uses pslibrary's PAW files with an added f projector. That projector was set by agreement with VASP, so a repeat in VASP isn't wholly independent. "}, "run_times": ["melt and quench of 2 cells with the learned potential PET-MAD, 64 runs (165 atoms): 2,134 to 5,197 s each on 4 vCPUs (AMD EPYC, Intel Xeon).", "r²SCAN relaxation in our DFT code, 128 runs (165 atoms): 143 to 984 s each on 16 vCPUs (AMD EPYC, Intel Xeon).", "HSE06 single point in our DFT code, 4 runs (165 atoms): 661 to 1,002 s each on 16 vCPUs (AMD EPYC, Intel Xeon)."]}